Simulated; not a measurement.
{"formula": "LaTiO3Br", "space_group": "C2/m", "property": "orbital make-up of the electronic states", "method": {"name": "r²SCAN, with Löwdin's projections of the states", "program": "our DFT code", "known_error": "In our tests on 61 crystals, our DFT code and VASP agreed within 0.05 eV on a centre and 1 point on a share nine times in ten, but another choice of orbitals often changes a share by 10 to 60% of itself, and typically moves a centre by 0.1 eV, or by 0.3 for an early metal's d and 0.7 for a metal's p."}, "notes": ["Our DFT code projects the states on free atoms' orbitals, made orthogonal by Löwdin's method, and our own script averages over energy, so counts and shares are approximate.", "A shell's centre is the mean energy of the middle 80% of its filled states, over all its element's atoms, and its marks are the means around their 10% and 90% points. Its count includes its share of the bonds, so a formally empty shell has one too.", "What a shell has below the lowest energy that is counted, as in the 2s bands of N, O and F, is left out, so its count can be short.", "Energies are from the valence-band top, and states are counted down to −12 eV. A shell may have gaps between its marks, so its centre is a mean and needn't be a level. Weight in a distant band can pull a mark far out, and the centre too.", "The shares of the highest filled and the lowest empty state are means over any states that are degenerate with them. Those within 0.3 eV can differ, since a flatter band nearby can outweigh that state.", "The rest of the states lies in shells that aren't named, such as most elements' outer s, or in no orbital, as between the atoms. Most metals' empty p shells aren't projected on, so their neighbours' counts and shares take in part of that weight.", "The d shell of La is wide enough to take in part of the neighbours' states, so its weight in the filled states can be too high.", "The f shell of La is empty in the free atom, so its count is mixed in from other states, and its weight in the filled states depends much on the projection.", "These states are calculated without spin–orbit coupling, which would split Br 4p.", "The remaining notes are on the crystal's structure and ground state.", "In a wide-gap oxide of Ti, V, Nb, Ta, Mo or W, the gap in r²SCAN is typically 0 to 15% below the measured edge of absorption, by our tests."], "values": {"filled_shells": {"La 5d": {"electrons_per_atom": 1.2, "centre_eV": -2.14, "lower_mark_eV": -3.4, "upper_mark_eV": -0.6}, "La 4f": {"electrons_per_atom": 0.2, "centre_eV": -1.24, "lower_mark_eV": -2.9, "upper_mark_eV": -0.3}, "Ti 3d": {"electrons_per_atom": 1.9, "centre_eV": -2.72, "lower_mark_eV": -3.6, "upper_mark_eV": -1.1}, "O 2p": {"electrons_per_atom": 4.8, "centre_eV": -1.83, "lower_mark_eV": -3.4, "upper_mark_eV": -0.4}, "Br 4p": {"electrons_per_atom": 5.4, "centre_eV": -1.11, "lower_mark_eV": -2.3, "upper_mark_eV": -0.2}}, "shares_within_0.3_eV_of_the_valence_band_top_percent": {"O 2p": 53, "Br 4p": 41, "La 4f": 2, "La 5d": 1, "Ti 3d": 1, "the rest": 2}, "shares_within_0.3_eV_of_the_conduction_band_bottom_percent": {"Ti 3d": 87, "O 2p": 8, "La 5d": 2, "La 4f": 1, "the rest": 2}, "shares_of_the_highest_filled_state_percent": {"Br 4p": 69, "O 2p": 26, "La 4f": 2, "the rest": 2}, "shares_of_the_lowest_empty_state_percent": {"Ti 3d": 87, "O 2p": 9, "La 5d": 2, "La 4f": 1, "the rest": 1}}, "structure": {"cell": {"a": 9.858, "b": 4.027, "c": 11.024, "beta": 105.62}, "sites": [["La", "4i", 0.223, 0, 0.2239], ["Ti", "4i", 0.3762, 0, 0.5568], ["O", "4i", 0.1699, 0, 0.4464], ["O", "4i", 0.3455, 0, 0.7167], ["O", "4i", 0.4277, 0, 0.3899], ["Br", "4i", 0.1093, 0, 0.9002]], "relaxed_in": "r²SCAN", "starting_structure": "a calculated one, made by putting other elements into a structure from the Materials Project or the Crystallography Open Database and relaxing it with the learned potential PET-OMat"}, "ground_state": {"method": "r²SCAN", "program": "our DFT code", "energy_above_hull_meV_per_atom": 23, "magnetic_order": "none"}, "run_times": {"this_property": ["Our DFT code, r²SCAN single point with density of states (12 atoms, 7×7×7 k-mesh, 15×15×15 k-mesh for the density of states): 1.8 min on 16 vCPUs (Intel Xeon)."]}}